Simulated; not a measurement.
{"formula": "YAuZn3", "space_group": "Cmcm", "property": "Mössbauer parameters", "of": {"nucleus": "197Au"}, "method": {"name": "r²SCAN", "program": "dft", "known_error": "Those of linear gold(I) were 11 to 38% too small, and those of square-planar gold(III) up to 1.9 mm/s off, most of all where the measured one is near zero."}, "notes": ["Spin–orbit coupling is left out, which can move the gradients at and beside Au. In our tests it moved some heavy elements' by next to nothing, and Bi's in Bi₂Se₃ by over half.", "The line was fitted to shifts from −1.47 to +2.45 mm/s, so one outside that range may be further off."], "values": {"sites": {"Au": {"isomer_shift_mm_per_s": null, "quadrupole_splitting_mm_per_s": -1.08, "Vzz_1e21_V_per_m2": -9.9, "asymmetry": 0.39, "Vzz_axis": "along b (towards a neighbouring Zn)"}}}, "structure": {"cell": {"a": 5.677, "b": 11.495, "c": 5.687}, "sites": [["Y", "4c", 0, 0.2505, 0.25], ["Au", "4c", 0, 0.8521, 0.25], ["Zn", "4c", 0, 0.632, 0.25], ["Zn", "8e", 0.2498, 0, 0]], "relaxed_in": "r²SCAN", "starting_structure": "a calculated one from the Alexandria database"}, "ground_state": {"method": "r²SCAN", "program": "dft", "energy_above_hull_meV_per_atom": 32, "magnetic_order": "none"}, "notes_on_the_results": {"notes": ["The parameters are for atoms at rest. Velocities are for the γ ray of 77.3 keV. The splitting has the sign of eQVzz, for the ground level's tabulated quadrupole moment Q of +547 mb (Stone, IAEA, INDC(NDS)-0833, 2021).", "At Au the isomer shift comes out as +5.20 mm/s.", "By Löwdin's projections in the DFT code, Au's d orbitals hold 9.68 electrons, and dxy + dx²−y² − (dxz + dyz)/2 − dz² is −0.01, with z along the axis of Vzz. These counts move charge from anions to cations, so they compare only between sites with like neighbours, and to about 0.03 electron. A positive imbalance makes Vzz more positive, but uneven p orbitals, which aren't counted, often outweigh it.", "The isomer shift is against a source in Pt, from the density at the nucleus by a straight line that is fitted to the measured shifts of 12 sites. It misses those by nearly a fifth of their range, so the shift isn't given as a value."]}, "run_times": {"this_property": ["r²SCAN single point with electric field gradients (10 atoms, 2,160 k-points): 3.0 min on 4 vCPUs (Intel Xeon).", "r²SCAN single point with electric field gradients on a coarser k-mesh as a check (10 atoms, 1,152 k-points): 43 s on 4 vCPUs (Intel Xeon).", "r²SCAN single point (10 atoms, 560 k-points): 45 s on 4 vCPUs (AMD EPYC).", "Together these used 18 vCPU-minutes."]}}